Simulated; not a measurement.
{"formula": "Al2SeO6", "space_group": "Pnnm", "property": "refractive index and optical absorption", "method": {"name": "r²SCAN by independent particles, moved to HSE06's gap, without excitons, local fields, phonons or spin–orbit coupling", "program": "dft", "known_error": "In our tests on 54 crystals with direct gaps over 1.2 eV, it missed the refractive index measured below the gap by 3% on average, while Abbe numbers were about a quarter too high, and absorption near the edge was often only half the measured."}, "notes": ["The remaining notes are on the crystal's structure and ground state.", "The gap in r²SCAN is typically 20 to 30% too narrow, by our tests."], "structure": {"cell": {"a": 4.474, "b": 4.775, "c": 7.928}, "sites": [["Al", "4e", 0, 0, 0.1912], ["Se", "2c", 0, 0.5, 0], ["O", "4g", 0.1995, 0.1852, 0], ["O", "8h", 0.2257, 0.6632, 0.163]], "relaxed_in": "r²SCAN", "starting_structure": "a calculated one from the Alexandria database"}, "values": {"refractive_index_at_long_wavelengths": 1.82, "electronic_permittivity": 3.31, "refractive_index_at_589_nm": 1.84, "refractive_index_at_589_nm_by_polarisation": {"along a": 1.79, "along b": 1.88, "along c": 1.85}, "birefringence_at_long_wavelengths": 0.093, "birefringence_at_589_nm": 0.097, "abbe_number": 56, "onset_of_direct_absorption_at_1_per_μm_eV": 5.36, "onset_above_band_gap_eV": 0.54, "onset_of_direct_absorption_at_10_per_μm_eV": 5.78, "direct_absorption_at_589_nm_per_μm": 0, "efficiency_of_an_ideal_solar_cell_0.5_μm_thick_by_direct_absorption_percent": 0.0}, "ground_state": {"method": "r²SCAN", "program": "dft", "energy_above_hull_meV_per_atom": 38, "magnetic_order": "none"}, "notes_on_the_results": {"notes": ["Every transition is moved up by 1.35 eV, which makes the least direct gap 4.82 eV, as in HSE06. That is also its band gap.", "The transition across r²SCAN's least direct gap, at Γ, is forbidden or nearly so: its Kane energy 2|p|²/m is under 0.01 eV. The first transition at that point whose mean Kane energy is 1 eV or more lies 0.50 eV higher.", "Direct absorption that is under 1 per μm, but can still matter in a thick piece, begins at the least direct gap of 4.82 eV.", "Some polarisation reaches 1 per μm at 5.32 eV, and at 5.57 eV all of them do, a spread of 0.25 eV. By axis, it is first reached at 5.32 eV along a, 5.55 eV along b and 5.57 eV along c.", "Up to 12 eV, the mean ε₂, smoothed, has peaks of 2.0 at 6.5 eV, 1.2 at 8.2 eV and 2.2 at 10.3 eV.", "The onsets share the error of HSE06's gap. In our tests on crystals other than halides to which it gave 4 to 6 eV, HSE06 missed 14 measured band gaps by 0.4 eV on average, nearly always too narrow, and 28 edges of absorption by as much, either way."]}, "run_times": {"this_property": ["HSE06 single point (18 atoms, 32 k-points): 15 s on 16 vCPUs (AMD EPYC).", "r²SCAN single point with independent-particle optics, 2 runs (18 atoms, 100 k-points): 11 s (1 k-point for the optics, 26 empty bands) and 3.8 min (43 empty bands) on 4 vCPUs (AMD EPYC).", "Together these used 20 vCPU-minutes."]}}